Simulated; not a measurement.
{"series": "A free film of a compound in the phase tetragonal (P4₂/nmc) with (100) faces, 8 layers of cations thick, at its crystal's own lattice, with 3 × (O added as a peroxide) on each face of the cell", "what_changes": "the compound", "about": "These values are gathered from the members' own records, and the series may have further members that aren't given here. A pair of members is compared in the methods that have both. The methods disagree on it if two put it in opposite orders, each by more than any stated margin, and it's otherwise too close to tell if one is within that margin. Signs are counted likewise. A percentage is null where the mean size is within the margin. Agreement between methods doesn't show that they're right.", "quantities": [{"quantity": "the mean surface energy of its two faces, against free O2 at 0 K, in J/m²", "methods_and_checks": ["Single points, in VASP unless another code is named, on r²SCAN+rVV10 structures that the learned potential PET-MAD searched, at 0 K with static nuclei. One-shot HSE06 is HSE06's energy and levels on r²SCAN+rVV10's orbitals, without self-consistency. It hasn't been checked against measurements. A search with twice the effort, from another seed, found a lower form, by over 0.02 J/m², in 3 of 34 films with an ending or moved ions that keep their phase. The largest gain was 0.09 J/m², or 8% of their mean surface energy. The records give the forms so found, but a film with no such start may have missed as much."], "members": [{"member": "HfO2", "note": "A film that we count as having left this phase is 0.29 J/m² lower in r²SCAN+rVV10. Any faces with which it leaves its phase are passed over, so its faces needn't be those that it has at other thicknesses.", "r²SCAN+rVV10": 2.436, "r²SCAN": 2.308, "PBEsol": 2.028, "LDA": 1.912, "one-shot HSE06": 2.333}, {"member": "ZrO2", "note": "A film that we count as having left this phase is 0.17 J/m² lower in r²SCAN+rVV10. Any faces with which it leaves its phase are passed over, so its faces needn't be those that it has at other thicknesses.", "r²SCAN+rVV10": 2.318, "r²SCAN": 2.206, "PBEsol": 1.912, "LDA": 1.793, "one-shot HSE06": 2.239}, {"member": "Hf0.5Zr0.5O2", "note": "A film that we count as having left this phase is 0.21 J/m² lower in r²SCAN+rVV10. Any faces with which it leaves its phase are passed over, so its faces needn't be those that it has at other thicknesses. The bare film that its change counts from is only metastable, 0.30 J/m² over one that has left the phase, in r²SCAN+rVV10.", "r²SCAN+rVV10": 2.357, "r²SCAN": 2.235, "PBEsol": 1.951, "LDA": 1.838, "one-shot HSE06": 2.263}], "agreement": {"margin": 0.02, "all methods": {"on_each_member's_sign": {"agree": 3, "disagree": 0}, "on_each_pair's_order": {"agree": 3, "disagree": 0}}, "r²SCAN against r²SCAN+rVV10": {"on_each_member's_sign": {"agree": 3, "disagree": 0}, "on_each_pair's_order": {"agree": 3, "disagree": 0}, "mean_difference": -0.121, "mean_absolute_difference_as_percent_of_the_mean_size": 5.1, "mean_absolute_difference_in_changes_between_members_as_percent_of_their_mean_size": 13.6}, "PBEsol against r²SCAN+rVV10": {"on_each_member's_sign": {"agree": 3, "disagree": 0}, "on_each_pair's_order": {"agree": 3, "disagree": 0}, "mean_difference": -0.407, "mean_absolute_difference_as_percent_of_the_mean_size": 17.2, "mean_absolute_difference_in_changes_between_members_as_percent_of_their_mean_size": 1.7}, "LDA against r²SCAN+rVV10": {"on_each_member's_sign": {"agree": 3, "disagree": 0}, "on_each_pair's_order": {"agree": 3, "disagree": 0}, "mean_difference": -0.523, "mean_absolute_difference_as_percent_of_the_mean_size": 22.1, "mean_absolute_difference_in_changes_between_members_as_percent_of_their_mean_size": 5.1}, "one-shot HSE06 against r²SCAN+rVV10": {"on_each_member's_sign": {"agree": 3, "disagree": 0}, "on_each_pair's_order": {"agree": 3, "disagree": 0}, "mean_difference": -0.092, "mean_absolute_difference_as_percent_of_the_mean_size": 3.9, "mean_absolute_difference_in_changes_between_members_as_percent_of_their_mean_size": 20.3}}}, {"quantity": "the film's energy over the compound's usual crystal, against free O2 at 0 K, in meV per cation", "methods_and_checks": ["Single points, in VASP unless another code is named, on r²SCAN+rVV10 structures that the learned potential PET-MAD searched, at 0 K with static nuclei. One-shot HSE06 is HSE06's energy and levels on r²SCAN+rVV10's orbitals, without self-consistency. It hasn't been checked against measurements. A search with twice the effort, from another seed, found a lower form, by over 0.02 J/m², in 3 of 34 films with an ending or moved ions that keep their phase. The largest gain was 0.09 J/m², or 8% of their mean surface energy. The records give the forms so found, but a film with no such start may have missed as much."], "members": [{"member": "HfO2", "note": "A film that we count as having left this phase is 0.29 J/m² lower in r²SCAN+rVV10. Any faces with which it leaves its phase are passed over, so its faces needn't be those that it has at other thicknesses.", "r²SCAN+rVV10": 826.8, "r²SCAN": 809.7, "PBEsol": 716.6, "LDA": 663.0, "one-shot HSE06": 824.7}, {"member": "ZrO2", "note": "A film that we count as having left this phase is 0.17 J/m² lower in r²SCAN+rVV10. Any faces with which it leaves its phase are passed over, so its faces needn't be those that it has at other thicknesses.", "r²SCAN+rVV10": 737.6, "r²SCAN": 723.6, "PBEsol": 636.7, "LDA": 578.2, "one-shot HSE06": 750.2}, {"member": "Hf0.5Zr0.5O2", "note": "A film that we count as having left this phase is 0.21 J/m² lower in r²SCAN+rVV10. Any faces with which it leaves its phase are passed over, so its faces needn't be those that it has at other thicknesses. The bare film that its change counts from is only metastable, 0.30 J/m² over one that has left the phase, in r²SCAN+rVV10.", "r²SCAN+rVV10": 776.7, "r²SCAN": 760.5, "PBEsol": 671.2, "LDA": 616.4, "one-shot HSE06": 780.6}], "agreement": {"margin": 3.0, "all methods": {"on_each_member's_sign": {"agree": 3, "disagree": 0}, "on_each_pair's_order": {"agree": 3, "disagree": 0}}, "r²SCAN against r²SCAN+rVV10": {"on_each_member's_sign": {"agree": 3, "disagree": 0}, "on_each_pair's_order": {"agree": 3, "disagree": 0}, "mean_difference": -15.8, "mean_absolute_difference_as_percent_of_the_mean_size": 2.0, "mean_absolute_difference_in_changes_between_members_as_percent_of_their_mean_size": 3.5}, "PBEsol against r²SCAN+rVV10": {"on_each_member's_sign": {"agree": 3, "disagree": 0}, "on_each_pair's_order": {"agree": 3, "disagree": 0}, "mean_difference": -106.0, "mean_absolute_difference_as_percent_of_the_mean_size": 13.5, "mean_absolute_difference_in_changes_between_members_as_percent_of_their_mean_size": 10.4}, "LDA against r²SCAN+rVV10": {"on_each_member's_sign": {"agree": 3, "disagree": 0}, "on_each_pair's_order": {"agree": 3, "disagree": 0}, "mean_difference": -161.0, "mean_absolute_difference_as_percent_of_the_mean_size": 20.7, "mean_absolute_difference_in_changes_between_members_as_percent_of_their_mean_size": 4.9}, "one-shot HSE06 against r²SCAN+rVV10": {"on_each_member's_sign": {"agree": 3, "disagree": 0}, "on_each_pair's_order": {"agree": 3, "disagree": 0}, "mean_difference": 4.8, "mean_absolute_difference_as_percent_of_the_mean_size": 0.8, "mean_absolute_difference_in_changes_between_members_as_percent_of_their_mean_size": 16.5}}}, {"quantity": "the film's gap, in eV", "methods_and_checks": ["Single points, in VASP unless another code is named, on r²SCAN+rVV10 structures that the learned potential PET-MAD searched, at 0 K with static nuclei. One-shot HSE06 is HSE06's energy and levels on r²SCAN+rVV10's orbitals, without self-consistency. The crystals' ionisation energies in HSE06, one-shot or self-consistent, against 9 from photoemission on oxides and GaN: 7% off on average (our mark is 10%), and 3 are too large in size; the changes between them are 71% off (mark 50%), and 24 of 27 go the right way. This missed our marks. A search with twice the effort, from another seed, found a lower form, by over 0.02 J/m², in 3 of 34 films with an ending or moved ions that keep their phase. The largest gain was 0.09 J/m², or 8% of their mean surface energy. The records give the forms so found, but a film with no such start may have missed as much. One-shot gaps are wider than self-consistent ones by 10% in TiO2, 32% in CeO2, and within 5% of them in our other compounds that had both."], "members": [{"member": "HfO2", "note": "A film that we count as having left this phase is 0.29 J/m² lower in r²SCAN+rVV10. Any faces with which it leaves its phase are passed over, so its faces needn't be those that it has at other thicknesses.", "r²SCAN+rVV10": 3.17, "one-shot HSE06": 4.68}, {"member": "ZrO2", "note": "A film that we count as having left this phase is 0.17 J/m² lower in r²SCAN+rVV10. Any faces with which it leaves its phase are passed over, so its faces needn't be those that it has at other thicknesses.", "r²SCAN+rVV10": 3.0, "one-shot HSE06": 4.44}, {"member": "Hf0.5Zr0.5O2", "note": "A film that we count as having left this phase is 0.21 J/m² lower in r²SCAN+rVV10. Any faces with which it leaves its phase are passed over, so its faces needn't be those that it has at other thicknesses. The bare film that its change counts from is only metastable, 0.30 J/m² over one that has left the phase, in r²SCAN+rVV10.", "r²SCAN+rVV10": 3.04, "one-shot HSE06": 4.5}], "agreement": {"margin": 0.05, "one-shot HSE06 against r²SCAN+rVV10": {"on_each_member's_sign": {"agree": 3, "disagree": 0}, "on_each_pair's_order": {"agree": 2, "disagree": 0, "too_close_to_tell": 1}, "mean_difference": 1.47, "mean_absolute_difference_as_percent_of_the_mean_size": 47.9, "mean_absolute_difference_in_changes_between_members_as_percent_of_their_mean_size": 41.2}}}, {"quantity": "the crystal's ionisation energy through the film's faces, as their mean, in eV", "methods_and_checks": ["Single points, in VASP unless another code is named, on r²SCAN+rVV10 structures that the learned potential PET-MAD searched, at 0 K with static nuclei. One-shot HSE06 is HSE06's energy and levels on r²SCAN+rVV10's orbitals, without self-consistency. The crystals' ionisation energies in HSE06, one-shot or self-consistent, against 9 from photoemission on oxides and GaN: 7% off on average (our mark is 10%), and 3 are too large in size; the changes between them are 71% off (mark 50%), and 24 of 27 go the right way. This missed our marks. A search with twice the effort, from another seed, found a lower form, by over 0.02 J/m², in 3 of 34 films with an ending or moved ions that keep their phase. The largest gain was 0.09 J/m², or 8% of their mean surface energy. The records give the forms so found, but a film with no such start may have missed as much. One-shot gaps are wider than self-consistent ones by 10% in TiO2, 32% in CeO2, and within 5% of them in our other compounds that had both."], "members": [{"member": "HfO2", "note": "A film that we count as having left this phase is 0.29 J/m² lower in r²SCAN+rVV10. Any faces with which it leaves its phase are passed over, so its faces needn't be those that it has at other thicknesses.", "r²SCAN+rVV10": 8.85, "one-shot HSE06": 9.56}, {"member": "ZrO2", "note": "A film that we count as having left this phase is 0.17 J/m² lower in r²SCAN+rVV10. Any faces with which it leaves its phase are passed over, so its faces needn't be those that it has at other thicknesses.", "r²SCAN+rVV10": 8.74, "one-shot HSE06": 9.46}, {"member": "Hf0.5Zr0.5O2", "note": "A film that we count as having left this phase is 0.21 J/m² lower in r²SCAN+rVV10. Any faces with which it leaves its phase are passed over, so its faces needn't be those that it has at other thicknesses. The bare film that its change counts from is only metastable, 0.30 J/m² over one that has left the phase, in r²SCAN+rVV10.", "r²SCAN+rVV10": 8.86, "one-shot HSE06": 9.57}], "agreement": {"margin": 0.05, "one-shot HSE06 against r²SCAN+rVV10": {"on_each_member's_sign": {"agree": 3, "disagree": 0}, "on_each_pair's_order": {"agree": 2, "disagree": 0, "too_close_to_tell": 1}, "mean_difference": 0.713, "mean_absolute_difference_as_percent_of_the_mean_size": 8.1, "mean_absolute_difference_in_changes_between_members_as_percent_of_their_mean_size": 8.3}}}, {"quantity": "the mean surface stress, in N/m", "methods_and_checks": ["Single points, in VASP unless another code is named, on r²SCAN+rVV10 structures that the learned potential PET-MAD searched, at 0 K with static nuclei. One-shot HSE06 is HSE06's energy and levels on r²SCAN+rVV10's orbitals, without self-consistency. It hasn't been checked against measurements. A search with twice the effort, from another seed, found a lower form, by over 0.02 J/m², in 3 of 34 films with an ending or moved ions that keep their phase. The largest gain was 0.09 J/m², or 8% of their mean surface energy. The records give the forms so found, but a film with no such start may have missed as much."], "members": [{"member": "HfO2", "note": "A film that we count as having left this phase is 0.29 J/m² lower in r²SCAN+rVV10. Any faces with which it leaves its phase are passed over, so its faces needn't be those that it has at other thicknesses.", "r²SCAN+rVV10": 1.05}, {"member": "ZrO2", "note": "A film that we count as having left this phase is 0.17 J/m² lower in r²SCAN+rVV10. Any faces with which it leaves its phase are passed over, so its faces needn't be those that it has at other thicknesses.", "r²SCAN+rVV10": 0.75}, {"member": "Hf0.5Zr0.5O2", "note": "A film that we count as having left this phase is 0.21 J/m² lower in r²SCAN+rVV10. Any faces with which it leaves its phase are passed over, so its faces needn't be those that it has at other thicknesses. The bare film that its change counts from is only metastable, 0.30 J/m² over one that has left the phase, in r²SCAN+rVV10.", "r²SCAN+rVV10": 0.92}]}]}